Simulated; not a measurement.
{"formula": "Nb2FeB2", "space_group": "P4/mbm", "property": "plasma frequency and Fermi velocity", "method": {"name": "r²SCAN", "program": "The DFT code and BoltzTraP2 26.3.1", "known_error": "In our tests on 28 metals, its plasma frequencies missed the measured ones by 13% in the median and were mostly too high, most of all in the magnets Fe and FeSn, at 1.7 and 2.6 times the measured."}, "notes": ["BoltzTraP2 interpolated the bands from 651 irreducible k-points. The sums over the Fermi surface are at 300 K, without spin–orbit coupling. The plasma frequency is Drude's, unscreened. All electrons are taken to have one mean free path λ, which isn't calculated. Correlations that make electrons heavier are left out.", "These are the figures of the magnetic order that is given, and can change much with that order.", "The remaining notes are on the crystal's structure and ground state.", "r²SCAN puts the magnetic metals Cr, Fe and Co too low in energy beside many of their compounds, so one that has been made can seem unstable, most of all where that element is among its competing phases.", "r²SCAN can give a metal moments that are too large, or that the real one lacks, and can choose the wrong order."], "values": {"plasma_frequency_eV": 3.03, "rms_fermi_velocity_1e5_m_per_s": 3.47, "resistivity_times_mean_free_path_1e-16_ohm_m2": 20.7, "lowest_plasma_frequency_eV": 2.95, "highest_plasma_frequency_eV": 3.18, "resistivity_times_mean_free_path_along_best_axis_1e-16_ohm_m2": 19.4, "resistivity_times_mean_free_path_along_worst_axis_1e-16_ohm_m2": 21.4}, "structure": {"cell": {"a": 5.914, "c": 3.268}, "sites": [["Nb", "4g", 0.1812, 0.6812, 0], ["Fe", "2b", 0, 0, 0.5], ["B", "4h", 0.3925, 0.8925, 0.5]], "relaxed_in": "r²SCAN", "starting_structure": "a calculated one from the Materials Project"}, "ground_state": {"method": "r²SCAN", "program": "dft", "energy_above_hull_meV_per_atom": 19, "magnetic_order": "antiferromagnetic"}, "notes_on_the_results": {"notes": ["The plasma frequency is 2.95 eV in the ab plane and 3.18 along c, with a root mean square of 3.03.", "The resistivity times λ is 21.4 × 10⁻¹⁶ Ω m² in the ab plane and 19.4 along c, with a harmonic mean of 20.7."]}, "run_times": {"this_property": ["r²SCAN single point with band energies, 5 runs (10 atoms, 720 k-points, spin-polarised): from 16 s (bands at 100 k-points) to 67 s (bands at 252 k-points) on 16 vCPUs, summing to 3.3 min.", "BoltzTraP2, band interpolation and Boltzmann transport, 3 runs (10 atoms): from 5 s (10 bands, 252 irreducible k-points) to 8 s (10 bands, 651 irreducible k-points) on 4 vCPUs (AMD EPYC), summing to 19 s.", "Together these used 54 vCPU-minutes."]}}